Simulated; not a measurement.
{"formula": "Sc3SbO7", "space_group": "C222_1", "property": "second-order optical susceptibility", "method": {"name": "r²SCAN perturbation theory to third order, for the electrons at low frequency with the ions held", "program": "The DFT code, with our own scripts for the figures over directions", "known_error": "In our tests on 17 crystals with gaps over 1.5 eV in r²SCAN, a main entry was typically 15% from the one measured with infrared light and at worst 3 times it, in NaNO₂, and small entries were far rougher."}, "notes": ["The response has local fields but no excitons, and keeps r²SCAN's own gap, which is about 4.1 eV on its k-mesh, though a mesh can miss the band edges.", "d is half of χ⁽²⁾, in Voigt's notation with x, y and z along a, b and c. Symmetry, and Kleinman's at low frequency, gives the entries that aren't listed, and all change sign in the inverted crystal.", "A powder's d is Kurtz and Perry's root mean square over orientations, which ignores phase matching. The largest d is a size, without its sign.", "Miller's ratio is the powder's d over the cube of the mean linear susceptibility.", "The values leave out spin–orbit coupling.", "The remaining notes are on the crystal's structure and ground state.", "The gap in r²SCAN is typically 20 to 30% too narrow, by our tests."], "caution": "Some of these results are doubtful; see the notes after them.", "structure": {"cell": {"a": 7.142, "b": 9.998, "c": 7.087}, "sites": [["Sc", "4a", 0.0268, 0, 0], ["Sc", "8c", 0.2326, 0.2635, 0.7546], ["Sb", "4a", 0.5009, 0, 0], ["O", "4b", 0, 0.1282, 0.25], ["O", "4b", 0, 0.5812, 0.25], ["O", "4b", 0, 0.857, 0.25], ["O", "8c", 0.1942, 0.3681, 0.0399], ["O", "8c", 0.2096, 0.3755, 0.4679]], "relaxed_in": "r²SCAN", "starting_structure": "a calculated one from the Alexandria database"}, "values": {"powder_d_pm_per_V": 0.04, "largest_d_with_pump_and_harmonic_polarised_alike_pm_per_V": 0.05, "light_polarised_for_that_d": "at θ = 55° from z and φ = 45° from x", "d_pm_per_V": {"d14": 0.05}, "refractive_indices_for_light_polarised": {"along a": 2.094, "along b": 2.105, "along c": 2.085}, "miller_ratio_pm_per_V": 0.001}, "ground_state": {"method": "r²SCAN", "program": "dft", "energy_above_hull_meV_per_atom": 58, "magnetic_order": "none"}, "notes_on_the_results": {"notes": ["A vibration at Γ is imaginary, at 89i cm⁻¹, so in r²SCAN the crystal would distort, unless zero-point motion or heat holds it. The values are for the structure as it stands."]}, "run_times": {"this_property": ["r²SCAN DFPT Raman tensors and χ⁽²⁾ with their ground state (22 atoms, 3×3×3 k-mesh, further k-points of its own for the field's response): 3.0 min on 16 vCPUs (Intel Xeon)."]}}